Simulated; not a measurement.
{"formula": "Cs3NaOs2O8", "space_group": "P-3m1", "property": "magnetic ground state among collinear orders", "method": {"name": "r²SCAN", "program": "dft", "known_error": "On insulators without a U in our tests, it told rightly whether a magnet has a net moment or is an antiferromagnet in 124 of 135, missed measured ordered moments by 0.4 μB on average, and gave an order to 9 of 22 that really have none. Its competing phases and elements may have used any of our builds. Put on one zero, their energies agreed within 0.13 meV per atom in nine of ten, but about one magnetic run in fifty ended in another state."}, "notes": ["The moments are spins alone, and a site's is that within a sphere whose radius is about 0.4 of its atom's shortest bond. That holds only a third to three quarters of a 4d or 5d ion's spin.", "A label such as O1 counts that element's sites, in the structure's order.", "The values with spin–orbit coupling rest on a further run, with no atom moved and the spins started along c. All the others leave it out.", "With spin–orbit coupling a gap in r²SCAN is usually too narrow, so it needn't be nearer the real one than the gap without.", "The magnetic orders were compared without spin–orbit coupling, which is strong on Os, and can change which is lowest."], "caution": "Some of these results are doubtful; see the notes after them.", "structure": {"cell": {"a": 6.291, "c": 8.303}, "sites": [["Cs", "1a", 0, 0, 0], ["Cs", "2d", "1/3", "2/3", 0.3386], ["Na", "1b", 0, 0, 0.5], ["Os", "2d", "1/3", "2/3", 0.7731], ["O", "2d", "1/3", "2/3", 0.9858], ["O", "6i", 0.1807, 0.8193, 0.6883]], "relaxed_in": "r²SCAN", "starting_structure": "a calculated one, made by putting other elements into a structure from the Materials Project or the Crystallography Open Database and relaxing it with the learned potential PET-OMat"}, "values": {"magnetic_order": "antiferromagnetic", "kind_of_order_is_decided_in_this_method": true, "net_moment_μB_per_formula_unit": 0.0, "site_moments_μB": {"Os": [0.65, -0.65], "O1": [0.15, -0.15], "O2": [0.19, -0.19]}, "with_spin_orbit": {"sizes_of_spin_moments_μB": {"Os": 0.63, "O": 0.18}}, "without_it_on_the_same_k_points": {"sizes_of_spin_moments_μB": {"Os": 0.65, "O": 0.18}}, "list_of_orders": [{"order": "the ground state's order (spins opposed in 2/3 of the Os–Os pairs at 5.23 Å and 2/3 at 5.81 Å)", "energy_meV_per_magnetic_atom": -4.4}, {"order": "spins opposed in 1/3 of the Os–Os pairs at 5.23 Å and 2/3 at 5.81 Å", "energy_meV_per_magnetic_atom": -4.0}, {"order": "spins opposed in 2/3 of the Os–Os pairs at 5.23 Å and 1/3 at 5.81 Å", "energy_meV_per_magnetic_atom": -4.0}, {"order": "spins opposed in 1/3 of the Os–Os pairs at 5.23 Å and 1/3 at 5.81 Å", "energy_meV_per_magnetic_atom": -3.3}, {"order": "spins opposed in all of the Os–Os pairs at 5.23 Å and all at 5.81 Å", "energy_meV_per_magnetic_atom": -3.2}, {"order": "parallel spins", "energy_meV_per_magnetic_atom": 0}]}, "ground_state": {"method": "r²SCAN", "program": "dft", "energy_above_hull_meV_per_atom": 38}, "notes_on_the_results": {"notes": ["By their coarse meshes of k-points, the list's energies can be several meV off.", "Spins are opposed in 2/3 of the Os–Os pairs at 5.23 Å and in 2/3 at 5.81 Å. The spins form alternating (110) layers, 3.1 Å apart.", "This is the lowest state found from nine collinear starts. The list's distances and energies, per Os, are from rougher runs with fewer k-points, on the structure relaxed from parallel spins. With the full k-points, and relaxed only where that promised a gain, this state lies 4.3 meV per Os below parallel spins. Relaxing this order promised next to no gain, so its structure is the one to which the parallel start relaxed. The list leaves out further states, from −1.8 up.", "Without a U, the gap in r²SCAN of a compound with moments on an open d shell can be several times too narrow."]}}